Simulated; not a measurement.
{"formula": "Ag5Sb3", "space_group": "Cmmm", "property": "relaxed structure and formation energy", "method": {"name": "r²SCAN", "program": "dft", "known_error": "On compounds other than oxides and halides in our tests, it missed measured formation enthalpies by 0.06 eV per atom and volumes by 1.6% on average. Its competing phases and elements may have used any of our builds. Put on one zero, their energies agreed within 0.13 meV per atom in nine of ten, but about one magnetic run in fifty ended in another state."}, "notes": ["A learned potential took the relaxation's first steps, and DFT finished it. No distortion of lower symmetry was looked for, except any that an order of spins or orbitals brings, so the crystal may be unstable against one.", "The values with spin–orbit coupling rest on a further run, with no atom moved. All the others leave it out.", "The hull is built from a list of measured and predicted phases of these elements, in the same method. Most of those were relaxed by a learned potential and then loosely by DFT, which in a few left the potential's cell as it was.", "In our tests the cohesive energies of 22 transition metals missed by 0.4 eV per atom on average, and a compound carries its elements' errors in proportion.", "The states at the Fermi level are averaged over about 0.1 eV.", "A label such as Ag1 counts that element's sites, in the structure's order.", "The formation energy is relative to fcc Ag and rhombohedral Sb.", "Our list of phases has no other structure of this formula, so none was compared."], "values": {"formation_energy_eV_per_atom": 0.145, "energy_above_hull_meV_per_atom": 145, "cohesive_energy_eV_per_atom": 2.6, "band_gap_eV": 0.0, "states_at_fermi_level_per_eV_per_atom": 0.33, "unenhanced_sommerfeld_coefficient_mJ_per_K2_per_mol_of_atoms": 0.78, "density_g_per_cm3": 8.92, "volume_Å3_per_atom": 21.05, "magnetic_order": "none", "formation_energy_with_spin_orbit_eV_per_atom": 0.148, "band_gap_with_spin_orbit_eV": 0.0, "states_at_fermi_level_with_spin_orbit_per_eV_per_atom": 0.33, "dimensions_of_bonding": 3, "is_polar": false, "nearest_neighbours_Å": {"Ag–Sb": 2.96}, "neighbours": {"Ag1": "4 Sb at 2.97 Å and 8 Ag (4 at 3.03 and 4 at 3.13 Å) [cuboctahedron]", "Ag2": "6 Sb (4 at 3.06 and 2 at 3.13 Å) and 6 Ag (4 at 3.12 and 2 at 3.13 Å) [cuboctahedron]", "Ag3": "6 Sb (2 at 2.96, 2 at 3.08 and 2 at 3.31 Å) and 6 Ag (2 at 3.03 and 4 at 3.12 Å) [cuboctahedron]", "Sb1": "8 Ag (4 at 3.08 and 4 at 3.13 Å) and 4 Sb at 3.27 Å [cuboctahedron]", "Sb2": "10 Ag at 2.96 to 3.31 Å and 2 Sb at 3.27 Å [cuboctahedron]"}, "lowest_mixture_of_other_formulas": [{"formula": "Ag", "share_of_atoms": 0.625}, {"formula": "Sb", "share_of_atoms": 0.375}], "energy_above_that_mixture_meV_per_atom": 145}, "structure": {"cell": {"a": 8.681, "b": 9.024, "c": 4.299}, "sites": [["Ag", "2a", 0, 0, 0], ["Ag", "4e", 0.25, 0.25, 0], ["Ag", "4h", 0.2466, 0, 0.5], ["Sb", "2b", 0.5, 0, 0], ["Sb", "4j", 0, 0.2266, 0.5]], "relaxed_in": "r²SCAN", "before_relaxation": {"source": "a calculated one from the Alexandria database", "space_group": "Cmmm", "cell": {"a": 8.768, "b": 8.887, "c": 4.401}, "sites": [["Ag", "2a", 0, 0, 0], ["Ag", "4e", 0.25, 0.25, 0], ["Ag", "4h", 0.2494, 0, 0.5], ["Sb", "2b", 0.5, 0, 0], ["Sb", "4j", 0, 0.2277, 0.5]]}}, "notes_on_the_results": {"notes": ["No lower state came from starting with parallel spins."]}, "run_times": {"relaxation_and_ground_state": ["The learned potential PET-MAD, first guess at the structure, which DFT may not use (8 atoms): 14 s on 4 vCPUs (AMD EPYC).", "r²SCAN single point, 5 runs (8 atoms): from 9 s (180 k-points, light settings) to 31 s (180 k-points, spin-polarised, light settings) on 4 vCPUs (Intel Xeon), summing to 96 s.", "r²SCAN relaxation, 2 runs (8 atoms): 7 s (216 k-points, 7 steps) and 8 s (512 k-points, 5 steps) on 16 vCPUs (AMD EPYC).", "r²SCAN single point with band energies (8 atoms, 300 k-points, bands at 231 k-points): 11 s on 16 vCPUs (Intel Xeon).", "r²SCAN single point with density of states (8 atoms, 128 k-points, 1,024-point k-mesh for the density of states): 11 s on 16 vCPUs (Intel Xeon).", "r²SCAN+SOC single point with density of states (8 atoms, 128 k-points, 1,024-point k-mesh for the density of states): 25 s on 16 vCPUs (Intel Xeon).", "Together these used 24 vCPU-minutes."]}}